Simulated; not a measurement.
{"material": "amorphous Si₅₆B₂₅P₁₀Li₉ oxide", "nominal_atomic_percent": {"B": 8.96, "Li": 3.23, "O": 64.16, "P": 3.58, "Si": 20.07}, "how_its_cells_were_made": "The learned potential PET-MAD-S 1.6 cooled 6 melts of about 101 atoms (starting temperature 4100 to 4400 K) at 110 to 120 K/ps, with its pressure corrected to DFT's, to 45% of their starting temperature, and then to 300 K in a few ps. VASP, in r²SCAN+rVV10 without spin, then relaxed each glass's atoms and volume at 0 K. Springs kept the hot anions from pairing. So fast a quench leaves more disorder than a real glass has, and the composition may really crystallise or unmix.", "cells": 6, "density": {"method": "The volume that VASP's r²SCAN+rVV10 gave after the learned potential's quench.", "known_error": "It was 4% from the measured density (root mean square) in 45 oxide glasses and dense films.", "caution": "Some of these results are doubtful; see the notes after them.", "g_per_cm3": 2.2, "notes_on_the_results": {"caution": ["In cell 4, 9.6% of the volume lies over 2.2 Å from any atom, where another cell of this glass has 1%. Such holes can put the density, the conductivity and the dielectric constants far under a dense film's."]}}, "thermal_conductivity": {"method": "Calculated by the harmonic theory of Allen and Feldman, in r²SCAN+rVV10 without spin, by our plane-wave PAW DFT code. That relaxed each cell's atoms again at its volume, to 0.003 eV/Å, and found its force constants by perturbation theory, at 500 eV and Γ. They were interpolated to 4×4×4 wavevectors, with the long-ranged forces of the Born charges. A mode's diffusivity sums its couplings to the others by the heat flux, and we gave that sum's delta function a Gaussian's standard deviation of 1.6 meV, which is four spacings of the lower half of the modes. The modes have Bose–Einstein statistics, and the structure is frozen at every temperature. Anharmonicity, the long free paths of sound waves, any electrons' heat and a film's interfaces are left out.", "known_error": "It usually reads low, and it failed its check on films. For about 55 bulk oxide glasses at room temperature, it gave a median 0.8 of the measured value, and 0.65 to 1.1 for eight in ten. About a quarter of those were measured as diffusivities, which we multiplied by our own heat capacities. For 19 oxide and nitride films the median was 0.8 too, but that range was 0.5 to 1.6, and it predicted the changes between one laboratory's films no better than assuming none. In–Zn and In–Ga–Zn oxides read 0.45 to 0.75, and no oxide of Hf or Zr could be checked. Other temperatures are nearly unchecked, and the cold values can be much lower still, as Si₃N₄'s was at 100 K.", "numerical_tests": "In tests on three to fourteen oxide cells each, other k-points, a higher cutoff or HSE06 moved the value at 300 K by under 2%. Twice the atoms moved Al₂O₃'s by 2%, and SiO₂'s by −1 ± 8%. VASP's force constants, with our own sum, agreed within 3% in two cells.", "cautions": ["Some of these results are doubtful; see the notes after them."], "at_300_k_w_per_m_k": 0.806, "its_standard_error_over_the_cells": 0.03, "by_cell_at_300_k_w_per_m_k": {"1": 0.755, "2": 0.787, "3": 0.791, "4": 0.718, "5": 0.887, "6": 0.902}, "thermal_diffusivity_at_300_k_mm2_per_s": 0.465, "by_temperature_w_per_m_k": {"100 K": 0.412, "150 K": 0.56, "200 K": 0.666, "250 K": 0.745, "300 K": 0.806, "400 K": 0.892, "500 K": 0.948, "600 K": 0.986}, "notes_on_the_results": {"cautions": ["In cells 2 and 3, some interpolated modes away from Γ are imaginary, and are left out."]}}, "minimum_thermal_conductivity": {"method": "Cahill and Pohl's formula, for comparison, with the speeds of sound from Voigt's averages of VASP's r²SCAN+rVV10 elastic constants. For those a learned potential proposed how the ions follow a strain.", "known_error": "For about 75 oxides and nitrides, the value at 300 K was a median 1.0 times the measured one, and 0.7 to 1.6 for eight in ten. Such cells' Young's moduli average about a fifth under the measured ones, so the speeds are probably a tenth low.", "longitudinal_and_transverse_speeds_km_per_s": [5.24, 3.18], "at_300_k_w_per_m_k": 1.0, "at_high_temperature_w_per_m_k": 1.1}, "thermodynamics": {"method": "Our harmonic sums over the same r²SCAN+rVV10 modes of our DFT code, at constant volume.", "known_error": "They weren't checked against measurements. They leave out anharmonicity, expansion, the glass transition and the configurational entropy.", "heat_capacity_j_per_g_k": {"100 K": 0.29, "150 K": 0.445, "200 K": 0.578, "250 K": 0.692, "300 K": 0.789, "400 K": 0.941, "500 K": 1.05, "600 K": 1.12}, "vibrational_entropy_at_300_k_j_per_k_and_mole_of_atoms": 14.2, "zero_point_energy_mev_per_atom": 109.0}, "vibrations": {"method": "Our sums over the same harmonic r²SCAN+rVV10 modes and Allen–Feldman diffusivities of our DFT code, with the cells pooled. A participation ratio is 1 where all atoms share a mode's energy equally.", "known_error": "They weren't checked against measurements. In four cells of various glasses, VASP's wavenumbers agreed within about 5 cm⁻¹ (root mean square). So small a cell describes the lowest band poorly, and overstates a localised mode's participation ratio.", "columns": ["per cent of the modes", "their mean diffusivity in mm²/s", "per cent of the conductivity at 300 K", "their mean participation ratio at Γ", "per cent of the infrared intensity at Γ, by the Born charges of every cell"], "by_wavenumber_per_cm": {"0 to 100": [7.2, 0.843, 22.3, 0.45, 0.1], "100 to 200": [11.2, 0.641, 25.7, 0.43, 0.5], "200 to 300": [10.3, 0.507, 17.3, 0.43, 0.9], "300 to 400": [11.6, 0.4, 13.8, 0.43, 3.1], "400 to 500": [10.8, 0.32, 8.9, 0.43, 7.6], "500 to 600": [6.5, 0.26, 3.7, 0.35, 4.0], "600 to 700": [6.8, 0.273, 3.3, 0.26, 3.8], "700 to 800": [5.7, 0.282, 2.3, 0.28, 3.3], "800 to 900": [5.1, 0.134, 0.8, 0.19, 5.4], "900 to 1000": [4.2, 0.081, 0.3, 0.11, 9.7], "1000 to 1100": [6.6, 0.172, 0.7, 0.17, 24.6], "1100 to 1200": [6.1, 0.231, 0.6, 0.19, 13.8], "1200 to 1300": [3.0, 0.142, 0.2, 0.09, 6.1], "1300 to 1400": [2.8, 0.223, 0.1, 0.08, 10.9], "1400 to 1500": [1.8, 0.191, 0.1, 0.06, 5.3], "1500 to 1600": [0.3, 0.112, 0.0, 0.04, 1.0], "1600 to 1700": [0.1, 0.001, 0.0, 0.03, 0.0]}}, "dielectric_response": {"method": "Perturbation theory in r²SCAN+rVV10 by our DFT code, on a shifted 2×2×2 mesh, with the ions' part from the harmonic modes at Γ. One soft mode can dominate that part in a cell, so these are medians over every cell.", "known_error": "These weren't themselves checked against measurements. In 356 oxide cells both constants were a median 2% above those of a method in VASP, whose static constant erred by about 25% against measured oxides. That one was 1.6 to 1.8 times too high for five of nine films with much La or Zr, and only 0.4 to 0.6 of the four highest measured constants, those of Nb₂O₅, SrTa₂O₆, LaLuO₃ and a bismuth borate.", "electronic_dielectric_constant": 2.18, "static_dielectric_constant": 4.3, "mean_born_charges_e": {"B": 2.27, "Li": 1.07, "O": -1.56, "P": 3.37, "Si": 3.24}}, "run_times": ["r²SCAN+rVV10 relaxation, perturbation theory with a field and Allen–Feldman sums in our DFT code, 6 runs (99 to 102 atoms): 366 to 510 s each on 16 vCPUs (AMD EPYC)."]}